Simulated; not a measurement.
{"formula": "Hf6NiTe2", "space_group": "P-62m", "property": "plasma frequency and Fermi velocity", "method": {"name": "r²SCAN", "program": "The DFT code and BoltzTraP2 26.3.1", "known_error": "In our tests on 28 metals, its plasma frequencies missed the measured ones by 13% in the median and were mostly too high, most of all in the magnets Fe and FeSn, at 1.7 and 2.6 times the measured."}, "notes": ["BoltzTraP2 interpolated the bands from 247 irreducible k-points. The sums over the Fermi surface are at 300 K, without spin–orbit coupling. The plasma frequency is Drude's, unscreened. All electrons are taken to have one mean free path λ, which isn't calculated. Correlations that make electrons heavier are left out."], "caution": "Some of these results are doubtful; see the notes after them.", "values": {"plasma_frequency_eV": 2.99, "rms_fermi_velocity_1e5_m_per_s": 4.02, "resistivity_times_mean_free_path_1e-16_ohm_m2": 22.5, "lowest_plasma_frequency_eV": 0.96, "highest_plasma_frequency_eV": 4.99, "resistivity_times_mean_free_path_along_best_axis_1e-16_ohm_m2": 8.1, "resistivity_times_mean_free_path_along_worst_axis_1e-16_ohm_m2": 197}, "structure": {"cell": {"a": 7.609, "c": 3.662}, "sites": [["Hf", "3f", 0.4029, 0, 0], ["Hf", "3g", 0.7628, 0, 0.5], ["Ni", "1a", 0, 0, 0], ["Te", "2d", "1/3", "2/3", 0.5]], "relaxed_in": "r²SCAN", "starting_structure": "a calculated one from the Alexandria database"}, "ground_state": {"method": "r²SCAN", "program": "dft", "energy_above_hull_meV_per_atom": 0, "magnetic_order": "none"}, "notes_on_the_results": {"notes": ["The plasma frequency is 0.96 eV in the ab plane and 4.99 along c, with a root mean square of 2.99. On their own k-mesh, these sums have 0.43 states per eV and atom at the Fermi level.", "The resistivity times λ is 197 × 10⁻¹⁶ Ω m² in the ab plane and 8.10 along c, with a harmonic mean of 22.5.", "Its free electrons move almost only along one direction. Such a metal often opens a gap by a Peierls distortion, which needs a larger cell or less symmetry than the relaxation allows."]}, "run_times": {"this_property": ["r²SCAN single point with band energies (9 atoms, 275 k-points, bands at 49 k-points): 57 s on 4 vCPUs (Intel Xeon).", "r²SCAN single point with band energies, 4 runs (9 atoms, 275 k-points): from 14 s (bands at 120 k-points) to 70 s (bands at 320 k-points) on 16 vCPUs (Intel Xeon), summing to 2.8 min.", "BoltzTraP2, band interpolation and Boltzmann transport, 3 runs (9 atoms, 9 bands): from 3 s (49 irreducible k-points) to 3 s (247 irreducible k-points) on 4 vCPUs (AMD EPYC), summing to 9 s.", "Together these used 49 vCPU-minutes."]}}